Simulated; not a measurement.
{"material": "amorphous Tm₀.₇Sc₀.₃O₀.₉₁N₀.₃₉ on GaN", "family": "amorphous insulators on GaN and silicon carbide", "design": {"channel": "GaN", "host": "Tm", "guest": "Sc", "share": 0.3, "nitrogen": 0.3}, "what": "one periodic stack of amorphous Tm₀.₇Sc₀.₃O₀.₉₁N₀.₃₉ and GaN(0001), with two interfaces", "formula": "Ga120Sc14Tm33H18N141O48", "method": "Quenched from the melt with the learned potential PET-MAD, and partly relaxed in r²SCAN (our DFT code) with the channel's inner planes held. The barriers use this stack's line-up, HSE06 edges for the channel, and dielectric-dependent PBE0 edges for the vibrating glass. The channel is two mirrored halves, whose backs are capped with hydrogen and face each other across a gap.", "check_against_measurements": {"summary": "Barriers for holes were compared with 18 photoemission values from three groups, mostly of simple oxides on GaN. A change of insulator within one group's values was 0.63 eV off, against 1.03 eV for predicting no change, but among the metal oxides alone it was hardly better than predicting no change. Barriers for electrons failed the same check (1.6 eV off, no better than no change), and oxynitrides, the interface's own dipole and the other properties are unchecked.", "properties": {"barrier for holes": {"bar": "missed, with an error in a change of 0.63 eV, where 0.5 was allowed and predicting no change gives 1.03", "least_change_taken_as_resolved": "0.65 eV"}}, "failed": {"barrier for electrons": "an error in a change of 1.63 eV, against a bar of 0.50 and 1.60 for predicting no change"}}, "known_limit": "Against 12 measured cases on GaN and SiC, ten of this method's conduction edges were within about 0.8 eV, as often high as low. MgO's was about 3 eV too low, and that of an oxide of Al and Ti 1.5 eV too high. So a change in the barrier for electrons between insulators was no better than predicting none. Where our DFT code holds a lanthanide's 4f shell in the core, it uses pslibrary's PAW files with an added f projector. That projector was set by agreement with VASP, so a repeat in VASP isn't wholly independent.", "caveats": ["The learned potential treated Tm as Lu. DFT has Tm with its 4f shell in the core, so the edges leave out any 4f levels.", "By our own rule, a cell is partly crystallised if its cations' strongest Bragg peak is over half a perfect crystal's. Glassy ones have 0.15 to 0.4 of it, and some lie between.", "The hybrid's gaps of these glasses can miss those of real films by about 2 eV either way. Silica's is 9.9 eV against a measured 8.9 (Afanas'ev and Stesmans, 2000), and MgO's barriers on GaN are 2.3 eV for holes and 0.1 for electrons, against a measured 1.2 and 2.8 (Supardan and colleagues, 2019)."], "quench_ps": 13.8, "partly_crystallised": false, "strongest_bragg_peak_of_the_cations": 0.265, "barriers_ev": {"electrons": 1.564, "holes": -0.905}, "r2scan_gap_at_one_k_point_ev": 1.067, "largest_force_left_ev_angstrom": 0.128, "structure_from_learned_potential": {"lattice_angstrom": [[9.567, 5.524, 0.0], [-9.567, 5.524, 0.0], [0.0, 0.0, 47.875]], "sites_fractional": [["Ga", 0.9982, 0.5003, 0.5775], ["Ga", 0.1678, 0.8381, 0.578], ["Ga", 0.0012, 0.0034, 0.5862], ["Ga", 0.1713, 0.3373, 0.587], ["Ga", 0.336, 0.6696, 0.5876], ["Ga", 0.3297, 0.1677, 0.5899], ["Ga", 0.4997, 0.5012, 0.5891], ["Ga", 0.6645, 0.8345, 0.5853], ["Ga", 0.5006, 0.0034, 0.5862], ["Ga", 0.6645, 0.335, 0.5858], ["Ga", 0.8328, 0.6703, 0.587], ["Ga", 0.8352, 0.1712, 0.586], ["N", 0.1671, 0.6688, 0.5721], ["N", 0.3341, 0.0041, 0.5721], ["N", 0.1662, 0.1681, 0.5729], ["N", 0.3355, 0.5044, 0.5728], ["N", 0.4989, 0.8356, 0.5725], ["N", 0.4973, 0.3342, 0.5733], ["N", 0.6671, 0.6683, 0.5731], ["N", 0.8333, 0.0022, 0.5728], ["N", 0.6688, 0.1705, 0.5725], ["N", 0.8328, 0.5042, 0.5726], ["N", 0.9987, 0.8348, 0.5726], ["N", 0.0019, 0.3354, 0.5719], ["Ga", 0.1692, 0.6672, 0.53], ["Ga", 0.3363, 0.004, 0.5311], ["Ga", 0.1676, 0.167, 0.5324], ["Ga", 0.3344, 0.5003, 0.5325], ["Ga", 0.5001, 0.8336, 0.5319], ["Ga", 0.4985, 0.3336, 0.5327], ["Ga", 0.6652, 0.666, 0.5323], ["Ga", 0.833, 1.0, 0.5319], ["Ga", 0.6672, 0.1673, 0.5319], ["Ga", 0.8304, 0.5001, 0.5309], ["Ga", 0.9975, 0.8336, 0.5309], ["Ga", 0.0006, 0.3308, 0.5307], ["N", 0.0, 0.5, 0.5184], ["N", 0.1667, 0.8333, 0.5184], ["N", 0.0, 0.0, 0.5184], ["N", 0.1667, 0.3333, 0.5184], ["N", 0.3333, 0.6667, 0.5184], ["N", 0.3333, 0.1667, 0.5184], ["N", 0.5, 0.5, 0.5184], ["N", 0.6667, 0.8333, 0.5184], ["N", 0.5, 0.0, 0.5184], ["N", 0.6667, 0.3333, 0.5184], ["N", 0.8333, 0.6667, 0.5184], ["N", 0.8333, 0.1667, 0.5184], ["Ga", 0.0, 0.5, 0.4776], ["Ga", 0.1667, 0.8333, 0.4776], ["Ga", 0.0, 0.0, 0.4776], ["Ga", 0.1667, 0.3333, 0.4776], ["Ga", 0.3333, 0.6667, 0.4776], ["Ga", 0.3333, 0.1667, 0.4776], ["Ga", 0.5, 0.5, 0.4776], ["Ga", 0.6667, 0.8333, 0.4776], ["Ga", 0.5, 0.0, 0.4776], ["Ga", 0.6667, 0.3333, 0.4776], ["Ga", 0.8333, 0.6667, 0.4776], ["Ga", 0.8333, 0.1667, 0.4776], ["N", 0.1667, 0.6667, 0.4642], ["N", 0.3333, 1.0, 0.4642], ["N", 0.1667, 0.1667, 0.4642], ["N", 0.3333, 0.5, 0.4642], ["N", 0.5, 0.8333, 0.4642], ["N", 0.5, 0.3333, 0.4642], ["N", 0.6667, 0.6667, 0.4642], ["N", 0.8333, 1.0, 0.4642], ["N", 0.6667, 0.1667, 0.4642], ["N", 0.8333, 0.5, 0.4642], ["N", 0.0, 0.8333, 0.4642], ["N", 1.0, 0.3333, 0.4642], ["Ga", 0.1667, 0.6667, 0.4233], ["Ga", 0.3333, 1.0, 0.4233], ["Ga", 0.1667, 0.1667, 0.4233], ["Ga", 0.3333, 0.5, 0.4233], ["Ga", 0.5, 0.8333, 0.4233], ["Ga", 0.5, 0.3333, 0.4233], ["Ga", 0.6667, 0.6667, 0.4233], ["Ga", 0.8333, 1.0, 0.4233], ["Ga", 0.6667, 0.1667, 0.4233], ["Ga", 0.8333, 0.5, 0.4233], ["Ga", 0.0, 0.8333, 0.4233], ["Ga", 1.0, 0.3333, 0.4233], ["N", 0.0, 0.5, 0.4099], ["N", 0.1667, 0.8333, 0.4099], ["N", 0.0, 0.0, 0.4099], ["N", 0.1667, 0.3333, 0.4099], ["N", 0.3333, 0.6667, 0.4099], ["N", 0.3333, 0.1667, 0.4099], ["N", 0.5, 0.5, 0.4099], ["N", 0.6667, 0.8333, 0.4099], ["N", 0.5, 0.0, 0.4099], ["N", 0.6667, 0.3333, 0.4099], ["N", 0.8333, 0.6667, 0.4099], ["N", 0.8333, 0.1667, 0.4099], ["Ga", 0.0, 0.5, 0.3691], ["Ga", 0.1667, 0.8333, 0.3691], ["Ga", 0.0, 0.0, 0.3691], ["Ga", 0.1667, 0.3333, 0.3691], ["Ga", 0.3333, 0.6667, 0.3691], ["Ga", 0.3333, 0.1667, 0.3691], ["Ga", 0.5, 0.5, 0.3691], ["Ga", 0.6667, 0.8333, 0.3691], ["Ga", 0.5, 0.0, 0.3691], ["Ga", 0.6667, 0.3333, 0.3691], ["Ga", 0.8333, 0.6667, 0.3691], ["Ga", 0.8333, 0.1667, 0.3691], ["N", 0.1667, 0.6667, 0.3557], ["N", 0.3333, 1.0, 0.3557], ["N", 0.1667, 0.1667, 0.3557], ["N", 0.3333, 0.5, 0.3557], ["N", 0.5, 0.8333, 0.3557], ["N", 0.5, 0.3333, 0.3557], ["N", 0.6667, 0.6667, 0.3557], ["N", 0.8333, 1.0, 0.3557], ["N", 0.6667, 0.1667, 0.3557], ["N", 0.8333, 0.5, 0.3557], ["N", 0.0, 0.8333, 0.3557], ["N", 1.0, 0.3333, 0.3557], ["H", 0.3333, 1.0, 0.3344], ["H", 0.1667, 0.1667, 0.3344], ["H", 0.3333, 0.5, 0.3344], ["H", 0.5, 0.8333, 0.3344], ["H", 0.6667, 0.6667, 0.3344], ["H", 0.6667, 0.1667, 0.3344], ["H", 0.8333, 0.5, 0.3344], ["H", 0.0, 0.8333, 0.3344], ["H", 1.0, 0.3333, 0.3344], ["Ga", 0.0088, 0.5045, 0.0019], ["Ga", 0.1676, 0.8342, 0.9988], ["Ga", 0.9988, 0.0016, 0.0014], ["Ga", 0.1686, 0.3337, 0.0074], ["Ga", 0.3345, 0.6698, 0.0004], ["Ga", 0.3359, 0.1711, 0.9952], ["Ga", 0.5021, 0.5026, 0.001], ["Ga", 0.6725, 0.8406, 0.9937], ["Ga", 0.5011, 0.0008, 0.0063], ["Ga", 0.6668, 0.3376, 0.9986], ["Ga", 0.8345, 0.669, 0.0071], ["Ga", 0.8373, 0.1675, 0.0002], ["N", 0.1707, 0.6726, 0.0144], ["N", 0.3335, 0.003, 0.0124], ["N", 0.1699, 0.1667, 0.0137], ["N", 0.3347, 0.5028, 0.0143], ["N", 0.5052, 0.835, 0.013], ["N", 0.5008, 0.334, 0.013], ["N", 0.6688, 0.6731, 0.0131], ["N", 0.8315, 0.0001, 0.0137], ["N", 0.6693, 0.1712, 0.0126], ["N", 0.8366, 0.501, 0.0134], ["N", 0.0032, 0.8355, 0.014], ["N", 0.0014, 0.3344, 0.0149], ["Ga", 0.1678, 0.6682, 0.0546], ["Ga", 0.3319, 0.0008, 0.0541], ["Ga", 0.1678, 0.1652, 0.0548], ["Ga", 0.3348, 0.5018, 0.0553], ["Ga", 0.5016, 0.8324, 0.0543], ["Ga", 0.4994, 0.3324, 0.0536], ["Ga", 0.6656, 0.6685, 0.0544], ["Ga", 0.8319, 0.9989, 0.0539], ["Ga", 0.6683, 0.1686, 0.0546], ["Ga", 0.8333, 0.4986, 0.055], ["Ga", 0.0021, 0.8348, 0.0552], ["Ga", 0.9989, 0.333, 0.0556], ["N", 0.0, 0.5, 0.0676], ["N", 0.1667, 0.8333, 0.0676], ["N", 0.0, 0.0, 0.0676], ["N", 0.1667, 0.3333, 0.0676], ["N", 0.3333, 0.6667, 0.0676], ["N", 0.3333, 0.1667, 0.0676], ["N", 0.5, 0.5, 0.0676], ["N", 0.6667, 0.8333, 0.0676], ["N", 0.5, 0.0, 0.0676], ["N", 0.6667, 0.3333, 0.0676], ["N", 0.8333, 0.6667, 0.0676], ["N", 0.8333, 0.1667, 0.0676], ["Ga", 0.0, 0.5, 0.1085], ["Ga", 0.1667, 0.8333, 0.1085], ["Ga", 0.0, 0.0, 0.1085], ["Ga", 0.1667, 0.3333, 0.1085], ["Ga", 0.3333, 0.6667, 0.1085], ["Ga", 0.3333, 0.1667, 0.1085], ["Ga", 0.5, 0.5, 0.1085], ["Ga", 0.6667, 0.8333, 0.1085], ["Ga", 0.5, 0.0, 0.1085], ["Ga", 0.6667, 0.3333, 0.1085], ["Ga", 0.8333, 0.6667, 0.1085], ["Ga", 0.8333, 0.1667, 0.1085], ["N", 0.1667, 0.6667, 0.1219], ["N", 0.3333, 1.0, 0.1219], ["N", 0.1667, 0.1667, 0.1219], ["N", 0.3333, 0.5, 0.1219], ["N", 0.5, 0.8333, 0.1219], ["N", 0.5, 0.3333, 0.1219], ["N", 0.6667, 0.6667, 0.1219], ["N", 0.8333, 1.0, 0.1219], ["N", 0.6667, 0.1667, 0.1219], ["N", 0.8333, 0.5, 0.1219], ["N", 0.0, 0.8333, 0.1219], ["N", 1.0, 0.3333, 0.1219], ["Ga", 0.1667, 0.6667, 0.1627], ["Ga", 0.3333, 1.0, 0.1627], ["Ga", 0.1667, 0.1667, 0.1627], ["Ga", 0.3333, 0.5, 0.1627], ["Ga", 0.5, 0.8333, 0.1627], ["Ga", 0.5, 0.3333, 0.1627], ["Ga", 0.6667, 0.6667, 0.1627], ["Ga", 0.8333, 1.0, 0.1627], ["Ga", 0.6667, 0.1667, 0.1627], ["Ga", 0.8333, 0.5, 0.1627], ["Ga", 0.0, 0.8333, 0.1627], ["Ga", 1.0, 0.3333, 0.1627], ["N", 0.0, 0.5, 0.1761], ["N", 0.1667, 0.8333, 0.1761], ["N", 0.0, 0.0, 0.1761], ["N", 0.1667, 0.3333, 0.1761], ["N", 0.3333, 0.6667, 0.1761], ["N", 0.3333, 0.1667, 0.1761], ["N", 0.5, 0.5, 0.1761], ["N", 0.6667, 0.8333, 0.1761], ["N", 0.5, 0.0, 0.1761], ["N", 0.6667, 0.3333, 0.1761], ["N", 0.8333, 0.6667, 0.1761], ["N", 0.8333, 0.1667, 0.1761], ["Ga", 0.0, 0.5, 0.217], ["Ga", 0.1667, 0.8333, 0.217], ["Ga", 0.0, 0.0, 0.217], ["Ga", 0.1667, 0.3333, 0.217], ["Ga", 0.3333, 0.6667, 0.217], ["Ga", 0.3333, 0.1667, 0.217], ["Ga", 0.5, 0.5, 0.217], ["Ga", 0.6667, 0.8333, 0.217], ["Ga", 0.5, 0.0, 0.217], ["Ga", 0.6667, 0.3333, 0.217], ["Ga", 0.8333, 0.6667, 0.217], ["Ga", 0.8333, 0.1667, 0.217], ["N", 0.1667, 0.6667, 0.2304], ["N", 0.3333, 1.0, 0.2304], ["N", 0.1667, 0.1667, 0.2304], ["N", 0.3333, 0.5, 0.2304], ["N", 0.5, 0.8333, 0.2304], ["N", 0.5, 0.3333, 0.2304], ["N", 0.6667, 0.6667, 0.2304], ["N", 0.8333, 1.0, 0.2304], ["N", 0.6667, 0.1667, 0.2304], ["N", 0.8333, 0.5, 0.2304], ["N", 0.0, 0.8333, 0.2304], ["N", 1.0, 0.3333, 0.2304], ["H", 0.3333, 1.0, 0.2517], ["H", 0.1667, 0.1667, 0.2517], ["H", 0.3333, 0.5, 0.2517], ["H", 0.5, 0.8333, 0.2517], ["H", 0.6667, 0.6667, 0.2517], ["H", 0.6667, 0.1667, 0.2517], ["H", 0.8333, 0.5, 0.2517], ["H", 0.0, 0.8333, 0.2517], ["H", 1.0, 0.3333, 0.2517], ["O", 0.9711, 0.5477, 0.9108], ["Tm", 0.3538, 0.7687, 0.7654], ["Tm", 0.6823, 0.9171, 0.7734], ["Tm", 0.0509, 0.2037, 0.7623], ["Tm", 0.688, 0.5131, 0.6516], ["O", 0.6607, 0.8378, 0.6252], ["O", 0.4488, 0.4757, 0.8434], ["O", 0.6372, 0.3582, 0.7859], ["Tm", 0.1671, 0.6675, 0.9374], ["O", 0.3199, 0.5209, 0.6738], ["O", 0.8293, 0.6153, 0.7515], ["Tm", 0.6636, 0.8537, 0.7022], ["Tm", 0.0815, 0.4767, 0.827], ["N", 0.888, 0.2959, 0.847], ["Tm", 0.5134, 0.0382, 0.7107], ["Sc", 0.0887, 0.0115, 0.8734], ["Sc", 0.493, 0.6627, 0.6494], ["N", 0.154, 0.2168, 0.6839], ["O", 0.851, 0.1787, 0.6247], ["Tm", 0.4935, 0.6654, 0.9377], ["O", 0.3736, 0.9503, 0.7843], ["O", 0.333, 0.6696, 0.9627], ["O", 0.6822, 0.3582, 0.9602], ["O", 0.0208, 0.108, 0.8453], ["N", 0.7358, 0.6524, 0.81], ["Sc", 0.5135, 0.1931, 0.6431], ["N", 0.3171, 0.6791, 0.6266], ["O", 0.9933, 0.9959, 0.9638], ["N", 0.0088, 0.059, 0.907], ["O", 0.1736, 0.6924, 0.7355], ["N", 0.2171, 0.9225, 0.8965], ["Tm", 0.6328, 0.5429, 0.7708], ["N", 0.3617, 0.0989, 0.7212], ["Tm", 0.7647, 0.4766, 0.822], ["O", 0.8401, 0.231, 0.9065], ["N", 0.3282, 0.1612, 0.6288], ["O", 0.6587, 0.25, 0.7279], ["O", 0.0083, 0.8391, 0.8475], ["Tm", 0.9999, 0.2318, 0.8803], ["Tm", 0.8299, 0.3342, 0.6966], ["Tm", 0.5035, 0.3553, 0.9379], ["O", 0.5019, 0.8685, 0.677], ["Tm", 0.341, 0.8548, 0.6489], ["Sc", 0.3614, 0.5429, 0.878], ["Sc", 0.8982, 0.8567, 0.8146], ["N", 0.4986, 0.0154, 0.6249], ["N", 0.9634, 0.3102, 0.7351], ["O", 0.1044, 0.0667, 0.7401], ["Tm", 0.0224, 0.6447, 0.7684], ["O", 0.8589, 0.186, 0.9625], ["N", 0.4902, 0.5068, 0.9043], ["Tm", 0.5634, 0.6947, 0.825], ["Tm", 0.4967, 0.1525, 0.8093], ["O", 0.839, 0.6811, 0.6256], ["O", 0.5505, 0.9084, 0.7375], ["Sc", 0.1734, 0.5026, 0.6453], ["N", 0.1618, 0.3397, 0.6258], ["N", 0.6768, 0.8519, 0.9547], ["O", 0.3858, 0.9825, 0.8449], ["O", 0.5562, 0.4882, 0.7295], ["Tm", 0.7874, 0.3016, 0.7648], ["Tm", 0.1905, 0.8394, 0.8197], ["Sc", 0.8604, 0.0254, 0.9401], ["Tm", 0.2582, 0.0412, 0.7644], ["N", 0.331, 0.1755, 0.9567], ["N", 0.9056, 0.0101, 0.78], ["O", 0.4407, 0.7194, 0.8555], ["O", 0.8208, 0.9941, 0.6732], ["O", 0.5079, 0.3297, 0.6734], ["N", 0.3212, 0.1834, 0.7981], ["Tm", 0.1656, 0.0302, 0.6984], ["Tm", 0.1553, 0.3894, 0.7044], ["O", 0.7339, 0.7997, 0.7394], ["O", 0.9781, 0.8181, 0.7116], ["N", 0.5075, 0.5153, 0.6283], ["N", 0.8219, 0.5231, 0.6901], ["O", 0.5976, 0.2884, 0.8444], ["Tm", 0.3325, 0.3331, 0.6512], ["Tm", 0.7612, 0.3217, 0.8771], ["O", 0.9825, 0.9839, 0.6249], ["O", 0.1933, 0.6689, 0.796], ["O", 0.0306, 0.5008, 0.9643], ["O", 0.1786, 0.4029, 0.861], ["Sc", 0.7569, 0.6378, 0.7119], ["N", 0.0579, 0.8461, 0.7843], ["Tm", 0.6749, 0.0289, 0.6462], ["O", 0.6503, 0.1619, 0.6761], ["Sc", 0.9388, 0.876, 0.7519], ["O", 0.5015, 0.5136, 0.9635], ["O", 0.2868, 0.1874, 0.8663], ["O", 0.6762, 0.3508, 0.6242], ["Sc", 0.9886, 0.6776, 0.8775], ["O", 0.5006, 0.7117, 0.7841], ["Sc", 0.3909, 0.1013, 0.8784], ["Tm", 0.0537, 0.6795, 0.6977], ["Tm", 0.8722, 0.132, 0.8188], ["O", 0.9181, 0.4668, 0.7957], ["Sc", 0.8169, 0.8301, 0.646], ["O", 0.7321, 0.9042, 0.8225], ["N", 0.1265, 0.6677, 0.8526], ["O", 0.7837, 0.5278, 0.8673], ["O", 0.0932, 0.3086, 0.8019], ["Sc", 0.5556, 0.4306, 0.8729], ["Tm", 0.3195, 0.7975, 0.8736], ["Tm", 0.155, 0.0034, 0.9373], ["O", 0.1535, 0.8276, 0.9605], ["Sc", 0.5137, 0.3077, 0.7142], ["O", 0.5549, 0.2715, 0.8992], ["Tm", 0.8581, 0.3597, 0.941], ["Tm", 0.2483, 0.2779, 0.8291], ["N", 0.6724, 0.6955, 0.6768], ["Tm", 0.0087, 0.1547, 0.6476], ["O", 0.3228, 0.6672, 0.9073], ["O", 0.7062, 0.1214, 0.7892], ["O", 0.0467, 0.4664, 0.6797], ["O", 0.1929, 0.8593, 0.6758]]}, "structure_after_r2scan": {"lattice_angstrom": [[9.567, 5.524, 0.0], [-9.567, 5.524, 0.0], [0.0, 0.0, 47.875]], "sites_fractional": [["Ga", 0.9971, 0.4974, 0.5779], ["Ga", 0.1668, 0.8358, 0.5783], ["Ga", 1.0, 0.0006, 0.5866], ["Ga", 0.1699, 0.3339, 0.5875], ["Ga", 0.3349, 0.6652, 0.5875], ["Ga", 0.3293, 0.1642, 0.5896], ["Ga", 0.4986, 0.4974, 0.5893], ["Ga", 0.6638, 0.8302, 0.5854], ["Ga", 0.499, 0.9988, 0.5862], ["Ga", 0.6629, 0.3305, 0.5853], ["Ga", 0.8313, 0.6665, 0.5869], ["Ga", 0.8334, 0.1675, 0.5864], ["N", 0.1657, 0.6663, 0.5719], ["N", 0.3333, 0.0007, 0.5717], ["N", 0.1647, 0.1648, 0.5729], ["N", 0.3341, 0.5004, 0.5727], ["N", 0.4984, 0.8314, 0.5723], ["N", 0.497, 0.3314, 0.5729], ["N", 0.6665, 0.6651, 0.5728], ["N", 0.8321, 0.999, 0.5728], ["N", 0.6678, 0.1667, 0.5722], ["N", 0.8314, 0.5009, 0.5724], ["N", 0.9976, 0.8323, 0.5725], ["N", 0.0001, 0.3324, 0.572], ["Ga", 0.169, 0.667, 0.5303], ["Ga", 0.3361, 0.0036, 0.5313], ["Ga", 0.1674, 0.1668, 0.5327], ["Ga", 0.3343, 0.4999, 0.5327], ["Ga", 0.5002, 0.8334, 0.5321], ["Ga", 0.4984, 0.3336, 0.5328], ["Ga", 0.665, 0.6657, 0.5325], ["Ga", 0.8329, 0.9997, 0.5323], ["Ga", 0.6671, 0.1668, 0.532], ["Ga", 0.8304, 0.5, 0.5311], ["Ga", 0.9975, 0.8337, 0.5313], ["Ga", 0.0005, 0.3304, 0.5312], ["N", 0.0, 0.5, 0.5184], ["N", 0.1667, 0.8333, 0.5184], ["N", 0.0, 0.0, 0.5184], ["N", 0.1667, 0.3333, 0.5184], ["N", 0.3333, 0.6667, 0.5184], ["N", 0.3333, 0.1667, 0.5184], ["N", 0.5, 0.5, 0.5184], ["N", 0.6667, 0.8333, 0.5184], ["N", 0.5, 0.0, 0.5184], ["N", 0.6667, 0.3333, 0.5184], ["N", 0.8333, 0.6667, 0.5184], ["N", 0.8333, 0.1667, 0.5184], ["Ga", 0.0, 0.5, 0.4776], ["Ga", 0.1667, 0.8333, 0.4776], ["Ga", 0.0, 0.0, 0.4776], ["Ga", 0.1667, 0.3333, 0.4776], ["Ga", 0.3333, 0.6667, 0.4776], ["Ga", 0.3333, 0.1667, 0.4776], ["Ga", 0.5, 0.5, 0.4776], ["Ga", 0.6667, 0.8333, 0.4776], ["Ga", 0.5, 0.0, 0.4776], ["Ga", 0.6667, 0.3333, 0.4776], ["Ga", 0.8333, 0.6667, 0.4776], ["Ga", 0.8333, 0.1667, 0.4776], ["N", 0.1667, 0.6667, 0.4642], ["N", 0.3333, 1.0, 0.4642], ["N", 0.1667, 0.1667, 0.4642], ["N", 0.3333, 0.5, 0.4642], ["N", 0.5, 0.8333, 0.4642], ["N", 0.5, 0.3333, 0.4642], ["N", 0.6667, 0.6667, 0.4642], ["N", 0.8333, 1.0, 0.4642], ["N", 0.6667, 0.1667, 0.4642], ["N", 0.8333, 0.5, 0.4642], ["N", 0.0, 0.8333, 0.4642], ["N", 1.0, 0.3333, 0.4642], ["Ga", 0.1667, 0.6667, 0.4233], ["Ga", 0.3333, 1.0, 0.4233], ["Ga", 0.1667, 0.1667, 0.4233], ["Ga", 0.3333, 0.5, 0.4233], ["Ga", 0.5, 0.8333, 0.4233], ["Ga", 0.5, 0.3333, 0.4233], ["Ga", 0.6667, 0.6667, 0.4233], ["Ga", 0.8333, 1.0, 0.4233], ["Ga", 0.6667, 0.1667, 0.4233], ["Ga", 0.8333, 0.5, 0.4233], ["Ga", 0.0, 0.8333, 0.4233], ["Ga", 1.0, 0.3333, 0.4233], ["N", 0.0, 0.5, 0.4099], ["N", 0.1667, 0.8333, 0.4099], ["N", 0.0, 0.0, 0.4099], ["N", 0.1667, 0.3333, 0.4099], ["N", 0.3333, 0.6667, 0.4099], ["N", 0.3333, 0.1667, 0.4099], ["N", 0.5, 0.5, 0.4099], ["N", 0.6667, 0.8333, 0.4099], ["N", 0.5, 0.0, 0.4099], ["N", 0.6667, 0.3333, 0.4099], ["N", 0.8333, 0.6667, 0.4099], ["N", 0.8333, 0.1667, 0.4099], ["Ga", 0.0, 0.5, 0.3691], ["Ga", 0.1667, 0.8333, 0.3691], ["Ga", 0.0, 0.0, 0.3691], ["Ga", 0.1667, 0.3333, 0.3691], ["Ga", 0.3333, 0.6667, 0.3691], ["Ga", 0.3333, 0.1667, 0.3691], ["Ga", 0.5, 0.5, 0.3691], ["Ga", 0.6667, 0.8333, 0.3691], ["Ga", 0.5, 0.0, 0.3691], ["Ga", 0.6667, 0.3333, 0.3691], ["Ga", 0.8333, 0.6667, 0.3691], ["Ga", 0.8333, 0.1667, 0.3691], ["N", 0.1667, 0.6667, 0.3557], ["N", 0.3333, 1.0, 0.3557], ["N", 0.1667, 0.1667, 0.3557], ["N", 0.3333, 0.5, 0.3557], ["N", 0.5, 0.8333, 0.3557], ["N", 0.5, 0.3333, 0.3557], ["N", 0.6667, 0.6667, 0.3557], ["N", 0.8333, 1.0, 0.3557], ["N", 0.6667, 0.1667, 0.3557], ["N", 0.8333, 0.5, 0.3557], ["N", 0.0, 0.8333, 0.3557], ["N", 1.0, 0.3333, 0.3557], ["H", 0.3333, 1.0, 0.3344], ["H", 0.1667, 0.1667, 0.3344], ["H", 0.3333, 0.5, 0.3344], ["H", 0.5, 0.8333, 0.3344], ["H", 0.6667, 0.6667, 0.3344], ["H", 0.6667, 0.1667, 0.3344], ["H", 0.8333, 0.5, 0.3344], ["H", 0.0, 0.8333, 0.3344], ["H", 1.0, 0.3333, 0.3344], ["Ga", 0.0079, 0.5025, 0.0016], ["Ga", 0.166, 0.8309, 0.9988], ["Ga", 0.9972, 0.9993, 0.0008], ["Ga", 0.1673, 0.3322, 0.0065], ["Ga", 0.3338, 0.6678, 0.9999], ["Ga", 0.3332, 0.1675, 0.995], ["Ga", 0.5013, 0.5, 0.0005], ["Ga", 0.6709, 0.8384, 0.993], ["Ga", 0.5001, 0.9987, 0.0055], ["Ga", 0.6658, 0.335, 0.9987], ["Ga", 0.8338, 0.668, 0.0064], ["Ga", 0.8372, 0.1646, 0.0004], ["N", 0.17, 0.6699, 0.0145], ["N", 0.3325, 0.0001, 0.0126], ["N", 0.1678, 0.1653, 0.0136], ["N", 0.334, 0.5007, 0.0141], ["N", 0.5039, 0.8333, 0.013], ["N", 0.5, 0.3317, 0.0131], ["N", 0.6677, 0.6706, 0.013], ["N", 0.8304, 0.997, 0.0138], ["N", 0.6688, 0.1686, 0.0127], ["N", 0.836, 0.5001, 0.0134], ["N", 0.0023, 0.8339, 0.0141], ["N", 0.0009, 0.333, 0.0151], ["Ga", 0.1678, 0.6681, 0.0543], ["Ga", 0.332, 0.0006, 0.0538], ["Ga", 0.1674, 0.1653, 0.0543], ["Ga", 0.3344, 0.5014, 0.0548], ["Ga", 0.5016, 0.8324, 0.0538], ["Ga", 0.4993, 0.3324, 0.0533], ["Ga", 0.6655, 0.6684, 0.054], ["Ga", 0.8318, 0.9985, 0.0536], ["Ga", 0.6679, 0.1681, 0.0542], ["Ga", 0.8333, 0.4988, 0.0546], ["Ga", 0.0017, 0.8347, 0.0548], ["Ga", 0.9993, 0.333, 0.0553], ["N", 0.0, 0.5, 0.0676], ["N", 0.1667, 0.8333, 0.0676], ["N", 0.0, 0.0, 0.0676], ["N", 0.1667, 0.3333, 0.0676], ["N", 0.3333, 0.6667, 0.0676], ["N", 0.3333, 0.1667, 0.0676], ["N", 0.5, 0.5, 0.0676], ["N", 0.6667, 0.8333, 0.0676], ["N", 0.5, 0.0, 0.0676], ["N", 0.6667, 0.3333, 0.0676], ["N", 0.8333, 0.6667, 0.0676], ["N", 0.8333, 0.1667, 0.0676], ["Ga", 0.0, 0.5, 0.1085], ["Ga", 0.1667, 0.8333, 0.1085], ["Ga", 0.0, 0.0, 0.1085], ["Ga", 0.1667, 0.3333, 0.1085], ["Ga", 0.3333, 0.6667, 0.1085], ["Ga", 0.3333, 0.1667, 0.1085], ["Ga", 0.5, 0.5, 0.1085], ["Ga", 0.6667, 0.8333, 0.1085], ["Ga", 0.5, 0.0, 0.1085], ["Ga", 0.6667, 0.3333, 0.1085], ["Ga", 0.8333, 0.6667, 0.1085], ["Ga", 0.8333, 0.1667, 0.1085], ["N", 0.1667, 0.6667, 0.1219], ["N", 0.3333, 1.0, 0.1219], ["N", 0.1667, 0.1667, 0.1219], ["N", 0.3333, 0.5, 0.1219], ["N", 0.5, 0.8333, 0.1219], ["N", 0.5, 0.3333, 0.1219], ["N", 0.6667, 0.6667, 0.1219], ["N", 0.8333, 1.0, 0.1219], ["N", 0.6667, 0.1667, 0.1219], ["N", 0.8333, 0.5, 0.1219], ["N", 0.0, 0.8333, 0.1219], ["N", 1.0, 0.3333, 0.1219], ["Ga", 0.1667, 0.6667, 0.1627], ["Ga", 0.3333, 1.0, 0.1627], ["Ga", 0.1667, 0.1667, 0.1627], ["Ga", 0.3333, 0.5, 0.1627], ["Ga", 0.5, 0.8333, 0.1627], ["Ga", 0.5, 0.3333, 0.1627], ["Ga", 0.6667, 0.6667, 0.1627], ["Ga", 0.8333, 1.0, 0.1627], ["Ga", 0.6667, 0.1667, 0.1627], ["Ga", 0.8333, 0.5, 0.1627], ["Ga", 0.0, 0.8333, 0.1627], ["Ga", 1.0, 0.3333, 0.1627], ["N", 0.0, 0.5, 0.1761], ["N", 0.1667, 0.8333, 0.1761], ["N", 0.0, 0.0, 0.1761], ["N", 0.1667, 0.3333, 0.1761], ["N", 0.3333, 0.6667, 0.1761], ["N", 0.3333, 0.1667, 0.1761], ["N", 0.5, 0.5, 0.1761], ["N", 0.6667, 0.8333, 0.1761], ["N", 0.5, 0.0, 0.1761], ["N", 0.6667, 0.3333, 0.1761], ["N", 0.8333, 0.6667, 0.1761], ["N", 0.8333, 0.1667, 0.1761], ["Ga", 0.0, 0.5, 0.217], ["Ga", 0.1667, 0.8333, 0.217], ["Ga", 0.0, 0.0, 0.217], ["Ga", 0.1667, 0.3333, 0.217], ["Ga", 0.3333, 0.6667, 0.217], ["Ga", 0.3333, 0.1667, 0.217], ["Ga", 0.5, 0.5, 0.217], ["Ga", 0.6667, 0.8333, 0.217], ["Ga", 0.5, 0.0, 0.217], ["Ga", 0.6667, 0.3333, 0.217], ["Ga", 0.8333, 0.6667, 0.217], ["Ga", 0.8333, 0.1667, 0.217], ["N", 0.1667, 0.6667, 0.2304], ["N", 0.3333, 1.0, 0.2304], ["N", 0.1667, 0.1667, 0.2304], ["N", 0.3333, 0.5, 0.2304], ["N", 0.5, 0.8333, 0.2304], ["N", 0.5, 0.3333, 0.2304], ["N", 0.6667, 0.6667, 0.2304], ["N", 0.8333, 1.0, 0.2304], ["N", 0.6667, 0.1667, 0.2304], ["N", 0.8333, 0.5, 0.2304], ["N", 0.0, 0.8333, 0.2304], ["N", 1.0, 0.3333, 0.2304], ["H", 0.3333, 1.0, 0.2517], ["H", 0.1667, 0.1667, 0.2517], ["H", 0.3333, 0.5, 0.2517], ["H", 0.5, 0.8333, 0.2517], ["H", 0.6667, 0.6667, 0.2517], ["H", 0.6667, 0.1667, 0.2517], ["H", 0.8333, 0.5, 0.2517], ["H", 0.0, 0.8333, 0.2517], ["H", 1.0, 0.3333, 0.2517], ["O", 0.9673, 0.528, 0.9109], ["Tm", 0.3436, 0.738, 0.765], ["Tm", 0.6715, 0.8919, 0.7741], ["Tm", 0.0436, 0.1823, 0.7617], ["Tm", 0.6874, 0.5011, 0.6514], ["O", 0.6597, 0.8271, 0.6248], ["O", 0.4423, 0.4512, 0.8434], ["O", 0.6269, 0.3356, 0.7862], ["Tm", 0.1636, 0.6587, 0.9367], ["O", 0.3173, 0.5126, 0.6736], ["O", 0.8185, 0.5876, 0.7511], ["Tm", 0.662, 0.8389, 0.7031], ["Tm", 0.0748, 0.4544, 0.8269], ["N", 0.8833, 0.2735, 0.8476], ["Tm", 0.5069, 0.0175, 0.7112], ["Sc", 0.0829, 0.9875, 0.8734], ["Sc", 0.4915, 0.6532, 0.6499], ["N", 0.1523, 0.209, 0.6847], ["O", 0.8453, 0.1685, 0.6247], ["Tm", 0.4886, 0.6544, 0.9369], ["O", 0.3638, 0.9213, 0.784], ["O", 0.3312, 0.6649, 0.9625], ["O", 0.6811, 0.3496, 0.9606], ["O", 0.015, 0.0843, 0.8454], ["N", 0.7305, 0.6306, 0.8097], ["Sc", 0.5124, 0.1824, 0.6429], ["N", 0.311, 0.6692, 0.626], ["O", 0.9883, 0.9865, 0.9635], ["N", 1.0, 0.0357, 0.9066], ["O", 0.1667, 0.6662, 0.7349], ["N", 0.2119, 0.9011, 0.8969], ["Tm", 0.6225, 0.5228, 0.7705], ["N", 0.3548, 0.0796, 0.72], ["Tm", 0.7546, 0.4523, 0.8221], ["O", 0.8362, 0.2076, 0.9075], ["N", 0.329, 0.1538, 0.628], ["O", 0.6508, 0.2288, 0.7278], ["O", 0.0014, 0.8153, 0.8475], ["Tm", 0.9961, 0.2111, 0.8802], ["Tm", 0.8231, 0.3158, 0.6968], ["Tm", 0.5012, 0.3426, 0.9378], ["O", 0.4997, 0.8531, 0.6765], ["Tm", 0.3361, 0.8443, 0.6492], ["Sc", 0.3547, 0.52, 0.8779], ["Sc", 0.8922, 0.8326, 0.8145], ["N", 0.4958, 0.0038, 0.6245], ["N", 0.9552, 0.2943, 0.7347], ["O", 0.0977, 0.0447, 0.74], ["Tm", 0.0121, 0.6177, 0.7681], ["O", 0.8644, 0.1803, 0.9631], ["N", 0.4869, 0.4892, 0.9039], ["Tm", 0.5565, 0.6695, 0.8253], ["Tm", 0.493, 0.1237, 0.8098], ["O", 0.8384, 0.6723, 0.6252], ["O", 0.538, 0.8806, 0.7376], ["Sc", 0.1713, 0.4932, 0.6458], ["N", 0.1579, 0.3313, 0.626], ["N", 0.6722, 0.846, 0.9544], ["O", 0.3813, 0.9595, 0.8451], ["O", 0.5447, 0.466, 0.729], ["Tm", 0.776, 0.2794, 0.7654], ["Tm", 0.1852, 0.8173, 0.8194], ["Sc", 0.8571, 0.0183, 0.9392], ["Tm", 0.2503, 0.0163, 0.7645], ["N", 0.3254, 0.1644, 0.9569], ["N", 0.8965, 0.9889, 0.7793], ["O", 0.4381, 0.6988, 0.8564], ["O", 0.8177, 0.9803, 0.6733], ["O", 0.5069, 0.3181, 0.6728], ["N", 0.3143, 0.1522, 0.7994], ["Tm", 0.1546, 0.012, 0.6985], ["Tm", 0.1548, 0.3837, 0.7056], ["O", 0.7239, 0.7738, 0.7399], ["O", 0.9683, 0.7971, 0.7116], ["N", 0.5048, 0.5074, 0.6281], ["N", 0.8151, 0.5058, 0.6896], ["O", 0.5864, 0.2602, 0.8456], ["Tm", 0.331, 0.3227, 0.652], ["Tm", 0.7553, 0.2988, 0.8775], ["O", 0.9794, 0.978, 0.6249], ["O", 0.1836, 0.6426, 0.7958], ["O", 0.0283, 0.4934, 0.9645], ["O", 0.1739, 0.3804, 0.8602], ["Sc", 0.749, 0.6175, 0.7122], ["N", 0.0472, 0.8216, 0.784], ["Tm", 0.6707, 0.0147, 0.6465], ["O", 0.6393, 0.1459, 0.6758], ["Sc", 0.9315, 0.8553, 0.7521], ["O", 0.5005, 0.5054, 0.9632], ["O", 0.2798, 0.1648, 0.8669], ["O", 0.6738, 0.3401, 0.6234], ["Sc", 0.9807, 0.6555, 0.877], ["O", 0.4912, 0.6788, 0.7837], ["Sc", 0.3879, 0.0815, 0.8783], ["Tm", 0.047, 0.6613, 0.6978], ["Tm", 0.865, 0.1076, 0.8189], ["O", 0.9087, 0.4422, 0.7962], ["Sc", 0.8159, 0.8199, 0.6463], ["O", 0.7236, 0.8799, 0.8217], ["N", 0.119, 0.6449, 0.8526], ["O", 0.7743, 0.5042, 0.8676], ["O", 0.0857, 0.2834, 0.8019], ["Sc", 0.5487, 0.4064, 0.8727], ["Tm", 0.3134, 0.7749, 0.8737], ["Tm", 0.1481, 0.9882, 0.937], ["O", 0.1461, 0.8157, 0.9611], ["Sc", 0.5091, 0.2881, 0.7135], ["O", 0.5483, 0.2507, 0.9004], ["Tm", 0.8564, 0.3479, 0.9408], ["Tm", 0.2401, 0.2519, 0.8292], ["N", 0.669, 0.6825, 0.6764], ["Tm", 0.0033, 0.1469, 0.6488], ["O", 0.3143, 0.6425, 0.9076], ["O", 0.6928, 0.0974, 0.7898], ["O", 0.0408, 0.4489, 0.6796], ["O", 0.1799, 0.8414, 0.6748]]}, "definitions": "The barrier for holes is the channel's valence edge less the insulator's, and that for electrons is the insulator's conduction edge less the channel's. By our own rule, the glass's valence edge passes over one filled level for every 20 anions, which in oxides usually puts it 0.2 to 0.7 eV under the highest, and with nitrogen can put it further. Its conduction edge passes over up to as many empty levels that are spread over fewer than ten atoms.", "run_times": ["r²SCAN and HSE06 on the channel's crystal in our DFT code (4 atoms): 11 s on 16 vCPUs (Intel Xeon).", "melt, quench and vibrations of the glass with PET-MAD, 6 runs (106 atoms): 670 to 1,798 s each on 4 vCPUs (AMD EPYC, Intel Xeon).", "r²SCAN relaxation of the glass in our DFT code, 6 runs (106 atoms): 240 to 639 s each on 16 vCPUs (Intel Xeon).", "levels of the glass in our DFT code, once with HSE06 and twice with dielectric-dependent PBE0, 6 runs (106 atoms): 385 to 1,136 s each on 16 vCPUs (Intel Xeon).", "melt and quench of the insulator on the channel with PET-MAD, 10 runs (284 atoms): 977 to 1,979 s each on 16 vCPUs (AMD EPYC, Intel Xeon).", "r²SCAN relaxation of the stack in our DFT code, 10 runs (374 atoms): 636 to 2,312 s each on 16 vCPUs (Intel Xeon)."]}